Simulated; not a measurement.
{"formula": "Li4SnVO6", "space_group": "C2", "property": "relaxed structure and formation energy", "method": {"name": "r²SCAN+U (U = 1 eV on V)", "program": "dft", "known_error": "On oxides and halides with a U in our tests, it missed measured formation enthalpies by 0.03 eV per atom and volumes by 1% on average. Its competing phases and elements may have used any of our builds. Put on one zero, their energies agreed within 0.13 meV per atom in nine of ten, but about one magnetic run in fifty ended in another state."}, "notes": ["A learned potential took the relaxation's first steps, and DFT finished it. No distortion of lower symmetry was looked for, except any that an order of spins or orbitals brings, so the crystal may be unstable against one.", "The values with spin–orbit coupling rest on a further run, with no atom moved and the spins started along c. All the others leave it out.", "The hull is built from a list of measured and predicted phases of these elements, in the same method. Most of those were relaxed by a learned potential and then loosely by DFT, which in a few left the potential's cell as it was.", "The energies of the metals with a U, and of O₂, F₂ and Cl₂, each have a shift that is fitted to measured formation enthalpies.", "A label such as Li1 counts that element's sites, in the structure's order.", "The formation energy is relative to bcc Li, grey Sn, V's fitted energy and O₂'s fitted energy.", "Our list of phases has no other structure of this formula, so none was compared.", "In our tests on six oxides and oxyhalides of Ti or V with one d electron, the gap in r²SCAN with a U was 0.1 to 0.7 eV too narrow in three, but about 0.8 too wide in the three whose measured gaps are only 0.1 to 0.2 eV.", "r²SCAN+U can choose the wrong magnetic order, or give one to a crystal that really has none.", "A U can give moments to a compound with one d electron that really has none, as it does the metal SrVO₃, and VO₂, whose ions really pair."], "caution": "Some of these results are doubtful; see the notes after them.", "values": {"formation_energy_eV_per_atom": -2.264, "energy_above_hull_meV_per_atom": 59, "band_gap_eV": 1.28, "gap_is_direct": false, "least_direct_gap_eV": 1.36, "density_g_per_cm3": 4.38, "volume_Å3_per_atom": 9.28, "magnetic_order": "ferromagnetic", "kind_of_order_is_decided_in_this_method": false, "net_moment_μB_per_formula_unit": 1.0, "formation_energy_with_spin_orbit_eV_per_atom": -2.262, "band_gap_with_spin_orbit_eV": 1.27, "dimensions_of_bonding": 3, "is_polar": true, "nearest_neighbours_Å": {"V–O": 1.88, "Li–O": 2.03, "Sn–O": 2.03}, "neighbours": {"Li1, Li2, Li3 and Li4": "6 O at 2.03 to 2.31 Å [LiO₆ octahedron, uneven bonds, angles 80 to 99°]", "Sn": "6 O (2 at 2.03, 2 at 2.06 and 2 at 2.08 Å) [SnO₆ octahedron, angles 81 to 94°]", "V": "6 O (2 at 1.88, 2 at 1.97 and 2 at 2.01 Å) [VO₆ octahedron, angles 86 to 93°]", "O1, O2 and O3": "1 V at 1.88 to 2.01 Å, 4 Li at 2.03 to 2.31 Å and 1 Sn at 2.03 to 2.08 Å"}, "shortest_distances_of_other_pairs_Å": {"Li–Li": 2.87, "Li–V": 2.9, "Li–Sn": 2.93, "Sn–V": 2.96}, "lowest_mixture_of_other_formulas": [{"formula": "Li3VO4", "space_group": "Pmn2_1", "share_of_atoms": 0.667, "formation_energy_eV_per_atom": -2.5, "structure_is_from": "the Materials Project"}, {"formula": "Li2SnO3", "space_group": "C2/c", "share_of_atoms": 0.25, "formation_energy_eV_per_atom": -2.135}, {"formula": "SnO2", "space_group": "P4_2/mnm", "share_of_atoms": 0.062, "formation_energy_eV_per_atom": -1.968, "structure_is_from": "the Materials Project"}, {"formula": "Sn", "share_of_atoms": 0.021}], "energy_above_that_mixture_meV_per_atom": 59}, "structure": {"cell": {"a": 5.107, "b": 9.029, "c": 5.092, "beta": 108.53}, "sites": [["Li", "2a", 0, 0, 0], ["Li", "2a", 0, 0.3178, 0], ["Li", "2a", 0, 0.6686, 0], ["Li", "2b", 0, 0.1535, 0.5], ["Sn", "2b", 0, 0.4944, 0.5], ["V", "2b", 0, 0.8221, 0.5], ["O", "4c", 0.2246, 0.6654, 0.735], ["O", "4c", 0.2307, 0.8322, 0.2761], ["O", "4c", 0.2451, 0.9792, 0.7352]], "relaxed_in": "r²SCAN+U (U = 1 eV on V)", "before_relaxation": {"source": "a calculated one from the Open Quantum Materials Database", "space_group": "C2", "cell": {"a": 5.132, "b": 9.019, "c": 5.109, "beta": 109.06}, "sites": [["Li", "2a", 0, 0, 0], ["Li", "2a", 0, 0.318, 0], ["Li", "2a", 0, 0.6663, 0], ["Li", "2b", 0, 0.1566, 0.5], ["Sn", "2b", 0, 0.4956, 0.5], ["V", "2b", 0, 0.8245, 0.5], ["O", "4c", 0.2294, 0.6667, 0.7391], ["O", "4c", 0.2307, 0.8316, 0.2728], ["O", "4c", 0.2461, 0.9818, 0.7383]]}}, "notes_on_the_results": {"notes": ["Another state ties with parallel spins, which are shown by convention.", "Through their 6 O, Li1 to Li3 each share edges with 8 Li, 2 Sn and 2 V, and corners with 2 Li (Li–O–Li 170 to 175°), 2 Sn and 2 V. Through its 6 O, Li4 shares edges with 6 Li, 3 Sn and 3 V, and corners with 6 Li (Li–O–Li 170 to 175°). Through its 6 O, Sn shares edges with 9 Li and 3 V, and corners with 6 Li. Through its 6 O, V shares edges with 9 Li and 3 Sn, and corners with 6 Li.", "The magnetic order is undecided, since the lowest states are too close to rank with confidence.", "The gap depends on the order: in r²SCAN+U and on the same k-points, another state, with opposed spins and no net moment, has a gap that is 0.13 eV wider.", "Occupations of the d shells' natural orbitals, out of 1 for each spin, with U = 1 eV on V: V, majority 0.99, 0.37, 0.31, 0.21, 0.20 and minority 0.33, 0.30, 0.17 × 2, 0.12.", "The electrons with a U may settle in several states, and this is the lowest that a search found in this cell.", "The band gap is indirect, from a point near k = (0.23, 1, 0.28) to the zone-boundary point k = (0.5, 0.5, −0.5). Both edges of the gap belong to the majority spin. The least direct gap within one spin lies at a point near k = (0, 0.58, 0.5). Here k is in the reciprocal axes of the conventional cell."]}, "run_times": {"relaxation_and_ground_state": ["The learned potential PET-OMat, first guess at the structure, which DFT may not use (12 atoms): 6 s on 4 vCPUs (AMD EPYC).", "r²SCAN+U single point, 13 runs: from 9 s (12 atoms, 100 k-points, light settings) to 32 s (24 atoms, 48 k-points, spin-polarised, light settings) on 4 vCPUs (Intel Xeon), summing to 4.9 min.", "r²SCAN+U single point, 7 runs (spin-polarised): from 15 s (24 atoms, 64 k-points, light settings) to 41 s (24 atoms, 192 k-points) on 16 vCPUs (Intel Xeon), summing to 2.9 min.", "r²SCAN+U search for the lowest filling of the orbitals, 2 runs (12 atoms, 3×3×3 k-mesh, spin-polarised, light settings): 21 to 46 s each on 4 vCPUs (Intel Xeon).", "r²SCAN+U relaxation (12 atoms, 100 k-points, spin-polarised, 7 steps): 29 s on 16 vCPUs (Intel Xeon).", "r²SCAN+U single point with band energies, 2 runs (12 atoms, 384 k-points, spin-polarised): 26 s (bands at 28 k-points) and 51 s (bands at 150 k-points) on 16 vCPUs (Intel Xeon).", "r²SCAN+U single point with band energies (12 atoms, 60 k-points, bands at 19 k-points, spin-polarised): 20 s on 4 vCPUs (Intel Xeon).", "r²SCAN+U+SOC single point with band energies (12 atoms, 60 k-points, bands at 19 k-points): 14 s on 16 vCPUs (Intel Xeon).", "Together these used 1.7 vCPU-hours."]}}